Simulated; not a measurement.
{"formula": "Sr2Co2O5", "space_group": "Ima2", "property": "relaxed structure and ground state", "method": {"name": "RPBE", "program": "dft", "in_general": "The crystal is relaxed with density functional theory in a plane-wave PAW code, using RPBE, a GGA functional, with spin. DFT starts from a learned potential's guess (PET-MAD or PET-OMat) where that lies near the starting structure, and from the starting structure too where the guess goes far. A few collinear magnetic orders are tried wherever a moment survives, and the relaxation keeps the starting symmetry unless such an order lowers it. All this is at 0 K, for perfectly ordered crystals, without zero-point energy, spin–orbit coupling, a Hubbard U or long-range dispersion forces.", "caveats": ["The ground state's runs didn't search the filling of the open d or f shell, so a state of lower energy, perhaps with a gap, may have been missed."]}, "structure": {"cell": {"a": 16.536, "b": 5.535, "c": 5.449}, "sites": [["Sr", "8c", 0.1109, 0.0095, 0], ["Co", "4a", 0, 0, 0.4977], ["Co", "4b", 0.25, 0.5671, 0.04], ["O", "4b", 0.25, 0.6124, 0.3952], ["O", "8c", 0.0034, 0.749, 0.2492], ["O", "8c", 0.1452, 0.0275, 0.4894]], "relaxed_in": "RPBE", "starting_structure": "a measured one from the Crystallography Open Database", "before_relaxation": {"space_group": "Ima2", "cell": {"a": 15.778, "b": 5.574, "c": 5.47}, "sites": [["Sr", "8c", 0.1116, 0.0102, 0], ["Co", "4a", 0, 0, 0.496], ["Co", "4b", 0.25, 0.563, 0.02], ["O", "4b", 0.25, 0.6284, 0.372], ["O", "8c", 0.0055, 0.7456, 0.249], ["O", "8c", 0.1425, 0.0376, 0.504]]}}, "values": {"volume_Å3_per_atom": 13.85, "density_g_per_cm3": 4.97, "formation_energy_eV_per_atom": -1.657, "band_gap_eV": 0.0, "magnetic_order": "ferrimagnetic", "net_spin_moment_μB_per_formula_unit": 0.91, "largest_atomic_spin_moment_μB": 2.46}, "measured": ["Measured at an unlisted temperature: a = 15.778 Å, b = 5.574 Å and c = 5.470 Å (Solid State Sciences 10, 1924, 2008; COD 1528661). The relaxed volume is 3.7% larger. In the measured cell, the relaxed fractional coordinates put every atom within 0.15 Å of its measured place."], "notes_on_the_results": {"notes": ["Relaxed Sr₂Co₂O₅: space group Ima2, 18 atoms in the primitive cell, 13.85 Å³ per atom, 4.97 g/cm³", "Neighbours: Sr has 9 O at 2.46 to 3.03 Å. Co1 has 6 O (4 at 1.94 and 2 at 2.41 Å) [CoO₆ octahedron, uneven bonds]. Co2 has 4 O (2 at 1.83, 1 at 1.94 and 1 at 1.95 Å) [CoO₄, with angles of 101, 102, 107 and 142°]. O1 has 2 Co at 1.94 and 1.95 Å (121° apart) and 2 Sr at 2.46 Å. O2 has 2 Co at 1.94 Å (177° apart) and 4 Sr (2 at 2.66 and 2 at 2.68 Å). O3 has 2 Co at 1.83 and 2.41 Å and 4 Sr at 2.63 to 3.03 Å. The shortest Sr–Co distance is 3.27 Å, Co–Co 3.39 Å and Sr–Sr 3.67 Å.", "Formation energy: −1.657 eV per atom, from fcc Sr (space group Fm-3m, ferromagnetic in RPBE, unlike the real metal), ferromagnetic hcp Co (space group P6_3/mmc) and O₂ molecules.", "Magnetism: ferrimagnetic, with a net moment of 0.91 μB per formula unit (μ₀M = 0.085 T). Spins are parallel out to 3.88 Å, and opposed in all of the Co1–Co2 pairs at 4.16 Å and in none of the Co2–Co2 pairs at 4.44 Å. The pairs that O bridges at over 140° are Co–O–Co at 3.88 Å (177°), all parallel; and Co–O–Co at 4.16 Å (157°), all opposed. The moments within atomic spheres, whose radii are about 0.4 of each atom's shortest bond and so grow with it, are Co1 −2.18, Co2 2.46, O1 0.33, O2 −0.17, O3 0.20 μB.", "This is the lowest state found from 11 collinear starts. On the structure relaxed from parallel spins, rougher runs with fewer k-points give the states these energies in meV per Co, by the share of pairs that are opposed: this order (none of Co2–Co2 at 3.42 Å, none of Co1–Co1 at 3.89 Å and all of Co1–Co2 at 4.15 Å), −97; all of Co2–Co2 at 3.42 Å, none of Co1–Co1 at 3.89 Å and half of Co1–Co2 at 4.15 Å, −75; none of Co2–Co2 at 3.42 Å, none of Co1–Co1 at 3.89 Å and half of Co1–Co2 at 4.15 Å, −51; all of Co2–Co2 at 3.42 Å, all of Co1–Co1 at 3.89 Å and all of Co1–Co2 at 4.15 Å, −6.9; parallel, 0. With each relaxed and with the full k-points, this state lies 100 meV per Co below parallel spins. The list leaves out further states, from −43 up.", "Band gap (RPBE): none, so it is a metal. The density of states at the Fermi level, averaged over about 0.1 eV, is 0.42 per eV per atom. Its spin polarisation is 77%, in favour of the majority spin."]}, "run_times": {"this_calculation": ["RPBE single point, 8 runs: from 22 s (18 atoms, 72 k-points, light settings) to 2.2 min (36 atoms, 36 k-points, spin-polarised, light settings) on 4 vCPUs (Intel Xeon), summing to 8.8 min.", "RPBE single point, 7 runs (spin-polarised): from 15 s (36 atoms, 36 k-points, light settings) to 40 s (18 atoms, 392 k-points) on 16 vCPUs, summing to 2.9 min.", "RPBE relaxation, 3 runs (18 atoms, 147 k-points, spin-polarised): from 20 s (7 steps) to 85 s (8 steps) on 16 vCPUs, summing to 2.3 min.", "RPBE single point with band energies (18 atoms, 392 k-points, bands at 143 k-points, spin-polarised): 76 s on 16 vCPUs (Intel Xeon).", "Together these used 2.3 vCPU-hours."]}}